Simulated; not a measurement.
{"formula": "ZnCN2", "space_group": "I-42d", "property": "core-level binding energy in X-ray photoemission", "of": {"line": "Zn 2p3/2"}, "method": {"name": "HSE06 without the valence electrons' spin–orbit coupling, with a core electron taken out of one atom in a supercell of 48 atoms, and the valence electrons relaxed (ΔSCF)", "program": "dft", "known_error": "In our tests without moments, this calculation in HSE06 put 15 measured lines of elements past Ti too low by 0.4 to 2.8 eV, so only differences between one element's crystals should be set against measurements."}, "notes": ["The hole leaves the supercell charged. The DFT code adds 0.72 eV for its periodic images, with the electrons' permittivity of 2.9 to 4.6 that it gives in r²SCAN.", "Counted from the valence band's top, an energy tells as much of that top as of the atom's charge, and a spectrum that is counted from the Fermi level would lie higher.", "The energies are the calculation's own, with no measured line to set their scale. In the supercell, the DFT code's search for a lower state of the electrons was off. Satellites, vibrations and surfaces are left out.", "The remaining notes are on the crystal's structure and ground state.", "The gap in r²SCAN is typically 20 to 30% too narrow, by our tests."], "caution": "The crystal's structure or ground state is in some doubt; see the notes after the results.", "structure": {"cell": {"a": 8.786, "c": 5.411}, "sites": [["Zn", "8d", 0.0464, 0.25, 0.125], ["C", "8d", 0.5685, 0.25, 0.125], ["N", "16e", 0.0723, 0.6912, 0.4202]], "relaxed_in": "r²SCAN", "starting_structure": "a measured one from the Crystallography Open Database"}, "values": {"binding_energy_from_the_valence_band_top_eV": 1017.32, "counted_from": "the valence band's top"}, "ground_state": {"method": "r²SCAN", "program": "dft", "energy_above_hull_meV_per_atom": 0, "magnetic_order": "none"}, "notes_on_the_results": {"notes": ["The same calculation in plain r²SCAN gives 1023.20 eV. Part of that difference is the core's own, and alike in all of the element's crystals.", "The energies include +0.08 eV, by which a finer search of the k-points moves their zero in the ground state's own functional.", "The remaining notes are on the crystal's structure and ground state.", "Learned potentials relaxed some other structures of this formula and put them higher, and DFT didn't calculate them, so one may still be lower."]}, "run_times": {"this_property": ["HSE06 single point (16 atoms, 3×3×3 k-mesh): 11 s on 16 vCPUs (AMD EPYC).", "r²SCAN DFPT permittivity and Born charges with their ground state (16 atoms, 45 k-points, 45-point k-mesh for the density and further k-points of its own for the field's response): 8 s on 16 vCPUs (AMD EPYC).", "pydefect, image-charge correction: 1 s on 4 vCPUs (AMD EPYC).", "HSE06 ΔSCF core-level binding energy from a ground state and a spin-polarised core-hole run (48 atoms, 9 k-points): 13 min on 16 vCPUs (Intel Xeon).", "r²SCAN single point (16 atoms, 3×3×3 k-mesh): 6 s on 4 vCPUs (AMD EPYC).", "r²SCAN ΔSCF core-level binding energy from a ground state and a spin-polarised core-hole run (48 atoms, 9 k-points): 54 s on 16 vCPUs (Intel Xeon).", "Together these used 3.7 vCPU-hours."]}}